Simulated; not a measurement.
{"formula": "KMn5Br12", "space_group": "C2/m", "property": "plasma frequency and Fermi velocity", "method": {"name": "r²SCAN+U+rVV10 (U = 1.7 eV on Mn)", "program": "The DFT code and BoltzTraP2 26.3.1", "known_error": "In our tests on 28 metals, its plasma frequencies missed the measured ones by 13% in the median and were mostly too high, most of all in the magnets Fe and FeSn, at 1.7 and 2.6 times the measured."}, "notes": ["BoltzTraP2 interpolated the bands from 330 irreducible k-points. The sums over the Fermi surface are at 300 K, without spin–orbit coupling. The plasma frequency is Drude's, unscreened. All electrons are taken to have one mean free path λ, which isn't calculated. Correlations that make electrons heavier are left out.", "These figures depend on the U, and this method can leave a real Mott insulator metallic.", "These are the figures of the magnetic order that is given, and can change much with that order.", "The remaining notes are on the crystal's structure and ground state.", "r²SCAN+U+rVV10 can choose the wrong magnetic order, or give one to a crystal that really has none."], "caution": "Some of these results are doubtful; see the notes after them.", "values": {"plasma_frequency_eV": 0.34, "rms_fermi_velocity_1e5_m_per_s": 0.68, "resistivity_times_mean_free_path_1e-16_ohm_m2": 385, "lowest_plasma_frequency_eV": 0.12, "highest_plasma_frequency_eV": 0.41, "resistivity_times_mean_free_path_along_best_axis_1e-16_ohm_m2": 269, "resistivity_times_mean_free_path_along_worst_axis_1e-16_ohm_m2": null, "spin_polarisation_of_current_percent": 100}, "structure": {"cell": {"a": 6.825, "b": 11.814, "c": 12.773, "beta": 100.31}, "sites": [["K", "2a", 0, 0, 0], ["Mn", "2d", 0, 0.5, 0.5], ["Mn", "4g", 0, 0.3333, 0], ["Mn", "4h", 0, 0.166, 0.5], ["Br", "4i", 0.1256, 0, 0.3799], ["Br", "4i", 0.3508, 0, 0.873], ["Br", "8j", 0.1279, 0.3337, 0.3831], ["Br", "8j", 0.2388, 0.1967, 0.1272]], "relaxed_in": "r²SCAN+U+rVV10 (U = 1.7 eV on Mn)", "starting_structure": "a calculated one from the Alexandria database"}, "ground_state": {"method": "r²SCAN+U+rVV10", "program": "dft", "energy_above_hull_meV_per_atom": 49, "magnetic_order": "ferromagnetic", "kind_of_order_is_decided_in_this_method": false}, "notes_on_the_results": {"notes": ["The plasma frequency is 0.41 eV along a, 0.40 along b and 0.12 normal to the ab plane, with a root mean square of 0.34.", "The resistivity times λ is 269 × 10⁻¹⁶ Ω m² along a, 284 along b and 1800 normal to the ab plane, with a harmonic mean of 385. A product of over 999 isn't given as a value, since it is only rough, and the k-mesh's noise can make it far too low.", "The mean plasma frequency is 0.34 eV for the majority spin and 0.00 eV for the minority spin, which add in squares. In these sums the two spins have 0.27 and 0.00 states per eV and atom. With one relaxation time, the current's spin polarisation is 100%, in favour of the majority spin.", "A plasma frequency under 0.2 eV may be mostly the k-mesh's noise.", "The remaining notes are on the crystal's structure and ground state.", "The magnetic order is undecided, since the lowest states are too close to rank with confidence.", "The ground state's Fermi level lies about 0.1 eV below a gap of about 3.3 eV, with 1 hole between them for every 18 atoms.", "The crystal comes out as a metal with its U, which suits insulators: a U favours moments, and an order of charges or orbitals that would open a gap can be missed."]}, "run_times": {"this_property": ["r²SCAN+U+rVV10 single point with band energies, 5 runs (18 atoms, 192 k-points, spin-polarised): from 43 s (bands at 47 k-points) to 97 s (bands at 320 k-points) on 16 vCPUs, summing to 6.5 min.", "BoltzTraP2, band interpolation and Boltzmann transport, 3 runs (18 atoms, 7 bands): from 2 s (47 irreducible k-points) to 3 s (330 irreducible k-points) on 4 vCPUs (Intel Xeon), summing to 7 s.", "Together these used 1.7 vCPU-hours."]}}